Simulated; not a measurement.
{"formula": "VOCl", "space_group": "Pmmn", "property": "relaxed structure and ground state", "method": {"name": "vdW-DF2", "program": "VASP 6.6.1", "in_general": "The crystal is relaxed with density functional theory in VASP, a plane-wave PAW code, using vdW-DF2, a nonlocal van der Waals functional, with spin. DFT starts from a learned potential's guess (PET-MAD or PET-OMat) where that lies near the starting structure, and from the starting structure too where the guess goes far. A few collinear magnetic orders are tried wherever a moment survives, and the relaxation keeps the starting symmetry unless such an order lowers it. All this is at 0 K, for perfectly ordered crystals, without zero-point energy, spin–orbit coupling or a Hubbard U. VASP gives the energies, forces and stresses, and our own optimiser moves the atoms and the cell, with the stress corrected for the finite cutoff.", "caveats": ["This functional's exchange is a GGA's, which makes a magnetic insulator's gap far too narrow, or closes it. In our test rev-vdW-DF2 gave NiCl₂ 1.0 eV, where HSE06 gave 4.2."]}, "notes": ["This functional's exchange is a GGA's, which makes a magnetic insulator's gap far too narrow, or closes it. In our test rev-vdW-DF2 gave NiCl₂ 1.0 eV, where HSE06 gave 4.2."], "values": {"volume_Å3_per_atom": 17.52, "density_g_per_cm3": 3.24, "formation_energy_eV_per_atom": -2.13, "band_gap_eV": 0.41, "least_direct_gap_eV": 0.44, "magnetic_order": "antiferromagnetic", "net_spin_moment_μB_per_formula_unit": 0.0, "largest_atomic_spin_moment_μB": 1.46}, "structure": {"origin_choice": 2, "cell": {"a": 3.394, "b": 3.819, "c": 8.109}, "sites": [["V", "2a", 0.25, 0.25, 0.1168], ["O", "2b", 0.25, 0.75, 0.0476], ["Cl", "2b", 0.25, 0.75, 0.6706]], "relaxed_in": "vdW-DF2", "starting_structure": "a measured one from the Crystallography Open Database", "before_relaxation": {"space_group": "Pmmn", "origin_choice": 2, "cell": {"a": 3.3, "b": 3.78, "c": 7.91}, "sites": [["V", "2a", 0.25, 0.25, 0.1148], ["O", "2b", 0.25, 0.75, 0.0458], ["Cl", "2b", 0.25, 0.75, 0.6721]]}}, "measured": ["Measured at an unlisted temperature: a = 3.300 Å, b = 3.780 Å and c = 7.910 Å (Haase and Brauer, Acta Crystallographica B 31, 2521, 1975; COD 2106692). The relaxed volume is 6.5% larger. In the measured cell, the relaxed fractional coordinates put every atom within 0.02 Å of its measured place."], "notes_on_the_results": {"notes": ["Relaxed VOCl: space group Pmmn, 6 atoms in the primitive cell, 17.52 Å³ per atom, 3.24 g/cm³", "Neighbours: V has 4 O (2 at 1.99 and 2 at 2.16 Å) and 2 Cl at 2.42 Å [VO₄Cl₂ octahedron, angles 80 to 104°]. O has 4 V (2 at 1.99 and 2 at 2.16 Å). Cl has 2 V at 2.42 Å (89° apart). The shortest V–V distance is 3.18 Å.", "The strongest bonds, judged by their lengths, form layers, and the shortest contact between those is Cl–Cl at 3.77 Å.", "DFT ends in this structure both from the starting structure and from a learned potential's guess.", "Formation energy: −2.130 eV per atom, from bcc V (space group Im-3m), O₂ molecules and Cl₂ molecules.", "Magnetism: antiferromagnetic, with no net moment. Spins are opposed in half of the V–V pairs at 3.18 Å and in all at 3.39 Å. The spins form alternating (110) layers, 2.5 Å apart. The pairs that O bridges at over 140° are V–O–V at 3.82 Å (147°), all opposed. The moments within atomic spheres, whose radii are about 0.4 of each atom's shortest bond and so grow with it, are V ±1.46 μB.", "This is the lowest state found from ten collinear starts. On the structure relaxed from parallel spins, rougher runs with fewer k-points give the states these energies in meV per V, by the share of V–V pairs that are opposed: this order (half at 3.20 Å, all at 3.44 Å, all at 3.78 Å and half at 6.67 Å), −5.6; parallel, 0; none at 3.20 Å, none at 3.44 Å, none at 3.78 Å and all at 6.67 Å, +0.3; 1/4 at 3.20 Å, half at 3.44 Å, half at 3.78 Å and 3/4 at 6.67 Å, +6.5. With each relaxed and with the full k-points, this state lies 11.4 meV per V below parallel spins. The list leaves out further states, from +6.7 up. In the list, the states at 0 and +0.3 are metals.", "This order strains the crystal by up to 0.5%, which is averaged out in the structure above.", "Band gap (vdW-DF2): 0.41 eV, indirect. The least direct gap is 0.44 eV. That is in the zone of the magnetic cell, which is twice as large as the crystal's primitive cell and folds its bands."]}, "run_times": {"this_calculation": ["VASP, vdW-DF2 single point, 12 runs (light settings): from 39 s (6 atoms, 144 k-points) to 3.1 min (12 atoms, 72 k-points, spin-polarised) on 16 vCPUs, summing to 20 min.", "VASP, vdW-DF2 single point, 2 runs (24 atoms, 32 k-points, spin-polarised, light settings): 5.2 to 9.1 min each on 32 vCPUs (AMD EPYC).", "The learned potential PET-OMat, finite-difference Hessian to precondition DFT's relaxation, 7 runs: from 9 s (6 atoms) to 10 s (12 atoms) on 4 vCPUs (AMD EPYC), summing to 66 s.", "VASP, vdW-DF2 relaxation, 7 runs (spin-polarised): from 3.6 min (6 atoms, 196 k-points, 3 steps) to 16 min (12 atoms, 216 k-points, 3 steps) on 16 vCPUs, summing to 59 min.", "VASP, vdW-DF2 single point with band energies (12 atoms, 216 k-points, bands at 209 k-points, spin-polarised): 18 min on 16 vCPUs (AMD EPYC).", "Together these used 34 vCPU-hours."]}}